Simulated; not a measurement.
{"formula": "Nd3CuGeS7", "space_group": "P6_3", "property": "surface energy and band edges", "of": {"face": "(0 0 0 1)", "terminations": ["half a plane of S, with S at 0.15 Å beneath it as cut", "half a plane of S, with CuS3 at 1.41 Å beneath it as cut"]}, "method": {"name": "r²SCAN on a slab", "program": "our DFT code"}, "notes": ["The cut leaves half of one plane on each side, and a face that ends in a whole plane can have very different values.", "The slab's two sides differ, so its energy and stress are their means, and any pair of numbers is in the order of the terminations.", "The slab is bare and stoichiometric. A learned potential (PET-OMat) chose its cut.", "The remaining notes are on the crystal's structure and ground state.", "Nd is calculated as trivalent, with its 4f electrons held in the core, so their moment and levels are left out. Its PAW file is pslibrary's, regenerated with an added f projector that was set by agreement with VASP.", "r²SCAN puts Cu's and Ag's filled d levels too high, so such a compound's gap is typically 0.6 to 1.1 eV too narrow, and can close."], "caution": "Some of these results are doubtful; see the notes after them.", "structure": {"cell": {"a": 10.191, "c": 5.857}, "sites": [["Nd", "6c", 0.1276, 0.3567, 0], ["Cu", "2a", 0, 0, 0.4686], ["Ge", "2b", "1/3", "2/3", 0.5832], ["S", "2b", "1/3", "2/3", 0.2106], ["S", "6c", 0.0905, 0.2514, 0.4795], ["S", "6c", 0.1051, 0.5838, 0.7354]], "relaxed_in": "r²SCAN", "starting_structure": "a calculated one from the Materials Project", "slab": {"atoms": 144, "thickness_A": 17.6, "surface_cell": {"a": 10.19, "b": 17.65, "gamma": 90.0}}}, "values": {"mean_surface_energy_J_per_m2": null, "ionisation_energy_eV": null, "electron_affinity_eV": null}, "ground_state": {"method": "r²SCAN", "program": "our DFT code", "energy_above_hull_meV_per_atom": 0, "magnetic_order_without_4f_moments": "none"}, "notes_on_the_results": {"notes": ["As cut, the slab has an electric field inside, from a polar cut or from charge that passes between its sides, and it wasn't relaxed. Another termination of this face needn't have one. Such a field tilts a slab's levels, and makes its energy depend on its thickness. So its figures are unreliable, and none is given as a value.", "The cut breaks 11.7 Nd–S (2.89 to 3.19 Å) and 2.8 Ge–S (2.18 to 2.23 Å) bonds per nm², besides 1.1 Cu–Cu (2.93 Å) contacts, for the two new faces together."], "on_the_method": {"known_error": "None applies, since it gives no value."}}, "run_times": {"this_property": ["The learned potential PET-OMat, first guess at the structure, which DFT may not use (24 atoms): 10 s on 4 vCPUs (AMD EPYC).", "The learned potential PET-OMat, screening and relaxations of candidate slabs, 5 runs (at most 128 atoms): from 70 s (1 face) to 6.8 min (13 faces) on 16 vCPUs, summing to 14 min.", "Our DFT code, r²SCAN relaxation in a fixed cell, 6 runs (cell with vacuum): from 34 s (48 atoms, 6 k-points, 5 steps) to 62 s (72 atoms, 6 k-points, 5 steps) on 16 vCPUs (Intel Xeon), summing to 5.2 min.", "Our DFT code, r²SCAN single point, 23 runs: from 17 s (48 atoms, 6 k-points, cell with vacuum) to 32 min (120 atoms, 30 k-points, cell with vacuum) on 16 vCPUs, summing to 2.1 h.", "Our DFT code, r²SCAN single point, 7 runs: from 19 s (24 atoms, 20 k-points) to 1.7 min (48 atoms, 3 k-points, cell with vacuum) on 4 vCPUs (Intel Xeon), summing to 7.3 min.", "Our DFT code, r²SCAN single point with band energies, 3 runs (72 atoms, 8 k-points, bands at 18 k-points, cell with vacuum): 2.4 to 4.6 min each on 16 vCPUs (Intel Xeon), summing to 10 min.", "Our DFT code, r²SCAN single point with band energies, 2 runs (24 atoms, bands at 1 k-point): 14 s (16 k-points) and 30 s (36 k-points) on 4 vCPUs (Intel Xeon).", "Our DFT code, HSE06 single point with band energies (24 atoms, 36 k-points, bands at 3 k-points): 5.1 min on 16 vCPUs (Intel Xeon).", "Our DFT code, HSE06 single point, 3 runs (48 atoms, cell with vacuum): from 13 min (3 k-points) to 52 min (6 k-points) on 16 vCPUs (Intel Xeon), summing to 82 min.", "Together these used 66 vCPU-hours.", "These runs were for 9 cuts of its faces together."]}}